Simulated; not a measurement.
{"material": "amorphous Hf₅₀Lu₃₀La₁₂Si₈ oxide", "nominal_atomic_percent": {"Hf": 17.92, "La": 4.3, "Lu": 10.75, "O": 64.16, "Si": 2.87}, "how_its_cells_were_made": "The learned potential PET-MAD-S 1.6 cooled 6 melts of about 100 atoms (starting temperature 4400 to 4500 K) at 96 to 99 K/ps, with its pressure corrected to DFT's, to 45% of their starting temperature, and then to 300 K in a few ps. VASP, in r²SCAN+rVV10 without spin, then relaxed each glass's atoms and volume at 0 K. Springs kept the hot anions from pairing. So fast a quench leaves more disorder than a real glass has, and the composition may really crystallise or unmix.", "cell": "Number 3 of 6. One cell's values scatter about the glass's.", "atoms_in_the_cell": {"Hf": 18, "La": 4, "Lu": 12, "O": 66, "Si": 3}, "structure": {"method": "A learned potential's quench, last relaxed in r²SCAN+rVV10 by our DFT code.", "cubic_cell_side_angstrom": 11.088, "positions_angstrom": {"Hf": [[9.71, 8.06, 1.11], [4.05, 5.01, 6.72], [3.72, 1.85, 2.43], [0.14, 0.44, 1.5], [5.34, 10.59, 4.53], [5.61, 4.32, 1.16], [0.99, 8.9, 10.02], [0.37, 5.48, 9.61], [1.25, 6.77, 6.9], [1.85, 3.41, 0.3], [6.37, 10.59, 0.91], [1.74, 6.54, 1.52], [8.57, 7.55, 9.16], [6.62, 7.34, 1.21], [9.33, 2.13, 5.43], [0.69, 9.09, 3.75], [7.6, 2.03, 2.66], [5.02, 1.86, 6.64]], "La": [[6.51, 7.78, 6.31], [7.17, 4.06, 8.71], [3.2, 9.74, 7.19], [9.69, 4.56, 1.13]], "Lu": [[9.55, 5.38, 6.96], [6.57, 4.75, 4.39], [3.37, 7.21, 4.49], [3.77, 6.72, 9.7], [1.74, 1.35, 5.07], [8.49, 9.95, 3.42], [10.27, 9.56, 6.96], [7.63, 0.32, 7.92], [9.56, 6.67, 4.1], [4.74, 1.76, 10.08], [1.05, 4.47, 4.05], [3.28, 9.71, 1.35]], "O": [[4.5, 0.52, 0.72], [6.14, 5.87, 2.55], [3.19, 3.06, 7.07], [6.96, 9.29, 4.67], [10.12, 8.61, 10.23], [11.04, 6.58, 0.33], [9.98, 8.96, 4.81], [8.42, 9.32, 8.01], [4.83, 5.17, 8.51], [0.09, 2.71, 5.01], [6.13, 1.95, 8.27], [5.29, 8.88, 1.38], [1.4, 1.15, 7.22], [2.51, 7.94, 0.23], [9.11, 0.93, 3.58], [8.77, 3.4, 6.9], [10.37, 9.74, 2.18], [9.82, 2.13, 1.13], [7.85, 3.03, 4.36], [0.14, 3.69, 10.43], [2.84, 5.82, 2.98], [7.63, 6.36, 7.86], [11.04, 5.99, 5.45], [2.69, 2.77, 3.87], [6.06, 3.36, 10.57], [4.44, 8.96, 5.24], [1.38, 10.29, 0.44], [10.3, 7.46, 7.55], [9.31, 0.44, 6.54], [7.64, 1.08, 0.7], [3.81, 0.53, 5.63], [3.36, 7.07, 7.32], [5.33, 6.1, 0.16], [2.33, 5.34, 10.77], [4.07, 9.02, 9.48], [2.53, 2.46, 9.61], [8.28, 6.85, 0.09], [3.86, 3.23, 0.86], [8.58, 1.78, 9.47], [6.56, 8.16, 9.71], [6.44, 0.73, 5.81], [10.0, 4.8, 3.3], [3.8, 0.88, 8.23], [6.6, 0.15, 2.88], [8.37, 7.51, 2.57], [0.65, 5.0, 7.72], [0.96, 11.07, 3.59], [6.17, 10.78, 9.92], [2.39, 5.53, 5.59], [5.53, 2.79, 2.82], [7.9, 9.34, 1.09], [10.1, 0.11, 10.91], [3.89, 11.05, 3.11], [1.03, 4.49, 1.81], [0.09, 7.39, 2.64], [1.0, 9.69, 8.24], [1.5, 7.16, 9.03], [1.54, 8.46, 5.56], [5.09, 6.13, 5.32], [2.43, 8.47, 2.88], [5.74, 9.76, 7.63], [1.77, 1.69, 1.46], [7.55, 3.79, 1.63], [9.48, 5.52, 9.28], [8.0, 6.01, 5.31], [5.53, 3.7, 6.06]], "Si": [[5.63, 9.39, 9.21], [9.04, 1.32, 10.93], [2.5, 1.92, 8.07]]}}, "density": {"method": "The volume that VASP's r²SCAN+rVV10 gave after the learned potential's quench.", "known_error": "It was 4% from the measured density (root mean square) in 45 oxide glasses and dense films.", "g_per_cm3": 8.54}, "thermal_conductivity": {"method": "Calculated by the harmonic theory of Allen and Feldman, in r²SCAN+rVV10 without spin, by our plane-wave PAW DFT code. That relaxed the cell's atoms again at its volume, to 0.003 eV/Å, and found its force constants by perturbation theory, at 500 eV and Γ. They were interpolated to 4×4×4 wavevectors, with the long-ranged forces of the Born charges. A mode's diffusivity sums its couplings to the others by the heat flux, and we gave that sum's delta function a Gaussian's standard deviation of 1 meV, which is four spacings of the lower half of the modes. The modes have Bose–Einstein statistics, and the structure is frozen at every temperature. Anharmonicity, the long free paths of sound waves, any electrons' heat and a film's interfaces are left out.", "known_error": "It usually reads low, and it failed its check on films. For about 55 bulk oxide glasses at room temperature, it gave a median 0.8 of the measured value, and 0.65 to 1.1 for eight in ten. About a quarter of those were measured as diffusivities, which we multiplied by our own heat capacities. For 19 oxide and nitride films the median was 0.8 too, but that range was 0.5 to 1.6, and it predicted the changes between one laboratory's films no better than assuming none. In–Zn and In–Ga–Zn oxides read 0.45 to 0.75, and no oxide of Hf or Zr could be checked. Other temperatures are nearly unchecked, and the cold values can be much lower still, as Si₃N₄'s was at 100 K.", "at_300_k_w_per_m_k": 0.756, "along_x_y_and_z_at_300_k_w_per_m_k": [0.729, 0.768, 0.77], "by_temperature_w_per_m_k": {"100 K": 0.409, "150 K": 0.541, "200 K": 0.638, "250 K": 0.707, "300 K": 0.756, "400 K": 0.816, "500 K": 0.85, "600 K": 0.869}}, "dielectric_response": {"method": "Perturbation theory in r²SCAN+rVV10 by our DFT code, on a shifted 2×2×2 mesh, with the ions' part from the harmonic modes at Γ. One soft mode can dominate that part in a cell.", "known_error": "These weren't themselves checked against measurements. In 356 oxide cells both constants were a median 2% above those of a method in VASP, whose static constant erred by about 25% against measured oxides. That one was 1.6 to 1.8 times too high for five of nine films with much La or Zr, and only 0.4 to 0.6 of the four highest measured constants, those of Nb₂O₅, SrTa₂O₆, LaLuO₃ and a bismuth borate.", "electronic_dielectric_constant": 4.0, "static_dielectric_constant": 17.6, "mean_born_charges_e": {"Hf": 4.7, "La": 4.19, "Lu": 3.71, "O": -2.36, "Si": 3.2}}, "run_times": ["r²SCAN+rVV10 relaxation, perturbation theory with a field and Allen–Feldman sums in our DFT code (103 atoms): 913 s on 16 vCPUs (AMD EPYC)."]}